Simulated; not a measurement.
{"formula": "Mn2CoSn", "space_group": "Imm2", "property": "surface energy and work function", "of": {"face": "(0 1 1)", "terminations": ["Mn, with Co at 0.89 Å beneath it as cut", "Mn, with Sn at 0.97 Å beneath it as cut"]}, "method": {"name": "r²SCAN on a slab", "program": "dft", "known_error": "In our r²SCAN tests on four faces of Fe and Ni, work functions were 0.25 to 1.0 eV too low, and Fe's mean surface energy matched measurement; other magnets' are untested."}, "notes": ["The slab was started in the crystal's magnetic order, and no other was tried at the face.", "The surface stress is rough: in our test on one face of a metal, it went from 0.8 to 1.9 N/m with the mesh and the thickness.", "The moments are sizes, for each element's outermost atoms, however deep those lie. Each is within a sphere whose radius is about 0.4 of its atom's shortest bond, so a change in that bond at the face changes the value by that alone.", "The cut breaks 18.5 Mn–Co (2.74 to 2.99 Å), 18.5 Mn–Mn (2.68 to 2.94 Å), 18.5 Mn–Sn (2.73 to 2.86 Å) and 6.2 Co–Sn (2.90 Å) bonds per nm², for the two new faces together.", "The slab's two sides differ, so its energy and stress are their means, and any pair of numbers is in the order of the terminations.", "The slab is bare and stoichiometric. A learned potential (PET-OMat) chose its cut and starting positions, from which r²SCAN relaxed it, with its middle held. A reconstruction may have been missed, and no other thickness was tried.", "The values leave out spin–orbit coupling.", "The remaining notes are on the crystal's structure and ground state.", "r²SCAN puts the magnetic metals Cr, Fe and Co too low in energy beside many of their compounds, so one that has been made can seem unstable, most of all where that element is among its competing phases.", "r²SCAN can give a metal moments that are too large, or that the real one lacks, and can choose the wrong order.", "r²SCAN's large moments on Mn made several metals' volumes over 5% too large in our tests."], "caution": "Some of these results are doubtful; see the notes after them.", "structure": {"cell": {"a": 3.534, "b": 4.172, "c": 8.183}, "sites": [["Mn", "2a", 0, 0, 0], ["Mn", "2b", 0, 0.5, 0.2531], ["Co", "2a", 0, 0, 0.5149], ["Sn", "2b", 0, 0.5, 0.7606]], "relaxed_in": "r²SCAN", "starting_structure": "a calculated one from the Materials Project", "slab": {"atoms": 32, "thickness_A": 14.9, "surface_cell": {"a": 3.53, "b": 9.19, "gamma": 90.0}}}, "values": {"mean_surface_energy_J_per_m2": 1.35, "work_function_eV": [3.62, 3.72], "mean_tensile_surface_stress_averaged_over_directions_N_per_m": 1.7, "outer_atoms_move_out_from_slab_middle_A": [{"Mn": 0.12}, {"Mn": -0.22}], "moment_within_spheres_of_topmost_atoms_μB": [{"Mn": 4.03, "Co": 0.95}, {"Mn": 3.96, "Co": 1.79}], "their_moment_within_spheres_in_the_crystal_μB": [{"Mn": 3.59, "Co": 1.81}, {"Mn": 3.71, "Co": 1.81}]}, "ground_state": {"method": "r²SCAN", "program": "dft", "energy_above_hull_meV_per_atom": 76, "magnetic_order": "antiferromagnetic"}, "notes_on_the_results": {"notes": ["Relaxing moves Mn atoms by up to 1.0 Å, so the values are of a face that has rearranged, and may no longer end as it was cut.", "Another cut of this face gives 1.37 J/m², as the mean of its two sides.", "The remaining notes are on the crystal's structure and ground state.", "The crystal's relaxation began in space group F-43m with 4 atoms in the primitive cell, and didn't keep that symmetry.", "Against the structure on which the magnetic orders were first compared, the lowest one's relaxation strains the crystal by up to 26.3% and shifts atoms by up to 0.05 Å."]}, "run_times": {"this_property": ["The learned potential PET-OMat, first guess at the structure, which DFT may not use (8 atoms): 11 s on 4 vCPUs (AMD EPYC).", "The learned potential PET-OMat, screening and relaxations of candidate slabs, 3 runs (at most 96 atoms): from 74 s (1 face) to 3.1 min (13 faces) on 16 vCPUs (AMD EPYC), summing to 6.3 min.", "r²SCAN relaxation in a fixed cell, 4 runs (spin-polarised, cell with vacuum): from 6.1 min (16 atoms, 99 k-points, 5 steps) to 47 min (48 atoms, 28 k-points, 7 steps) on 16 vCPUs, summing to 1.8 h.", "r²SCAN single point (48 atoms, 60 k-points, spin-polarised, cell with vacuum): 13 min on 32 vCPUs (AMD EPYC).", "r²SCAN single point, 6 runs (spin-polarised): from 63 s (8 atoms, 1,664 k-points) to 22 min (32 atoms, 96 k-points, cell with vacuum) on 16 vCPUs, summing to 42 min.", "Together these used 49 vCPU-hours.", "These runs were for 4 cuts of its faces together."]}}